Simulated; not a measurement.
{"formula": "TaFe4Rh", "space_group": "F-43m", "property": "magnetic moments under pressure", "method": {"name": "r²SCAN, from cells of slightly less and more volume with the shape and atoms relaxed, at 0 K", "program": "dft", "known_error": "In our tests of r²SCAN on three strongly magnetic metals, the net moment's fall with pressure was within 12% of the measured one in two of them, but three times too small in YFe₂, and in 29 crystals whose d ln m/d ln V was 1 or more, another meta-GGA found no magnetic order in half, and typically differed by a factor of two in the rest."}, "notes": ["The values leave out spin–orbit coupling.", "The remaining notes are on the crystal's structure and ground state.", "r²SCAN puts the magnetic metals Cr, Fe and Co too low in energy beside many of their compounds, so one that has been made can seem unstable, most of all where that element is among its competing phases.", "The magnetic orders were compared without spin–orbit coupling, which is strong on Rh, and can change which is lowest.", "r²SCAN can give a metal moments that are too large, or that the real one lacks, and can choose the wrong order."], "values": {"log_moment_slope_with_log_volume": 1.02, "hydrostatic_bulk_modulus_GPa": 195}, "structure": {"cell": {"a": 6.769}, "sites": [["Ta", "4a", 0, 0, 0], ["Fe", "16e", 0.6249, 0.6249, 0.6249], ["Rh", "4c", 0.25, 0.25, 0.25]], "relaxed_in": "r²SCAN", "starting_structure": "a calculated one from the Alexandria database"}, "ground_state": {"method": "r²SCAN", "program": "dft", "energy_above_hull_meV_per_atom": 67, "magnetic_order": "ferrimagnetic"}, "notes_on_the_results": {"notes": ["With 2% less and more volume (steps of 0.02 in ln V), and the shape and atoms relaxed, in the same magnetic order, the pressure changes by +4.09 and −3.71 GPa, which is a bulk modulus of 195 GPa.", "The integral of the spin density's size, which is 2.09 μB per atom, changes by −2.07% when squeezed and by +2.02% when stretched, so d ln m/d ln V is 1.02. The net moment changes by −0.163 and +0.173 μB per formula unit."]}, "run_times": {"this_property": ["r²SCAN relaxation in a fixed cell, 3 runs (6 atoms, 11×11×11 k-mesh, spin-polarised, 3 steps): 11 to 12 s each on 16 vCPUs (AMD EPYC), summing to 34 s."]}}